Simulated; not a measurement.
{"formula": "In3SnBi4", "space_group": "C2/m", "property": "plasma frequency and Fermi velocity", "method": {"name": "r²SCAN+rVV10", "program": "The DFT code and BoltzTraP2 26.3.1", "known_error": "In our tests on 28 metals, its plasma frequencies missed the measured ones by 13% in the median and were mostly too high, most of all in the magnets Fe and FeSn, at 1.7 and 2.6 times the measured."}, "notes": ["BoltzTraP2 interpolated the bands from 14298 irreducible k-points. The sums over the Fermi surface are at 300 K, without spin–orbit coupling. The plasma frequency is Drude's, unscreened. All electrons are taken to have one mean free path λ, which isn't calculated. Correlations that make electrons heavier are left out."], "caution": "The crystal's structure or ground state is in some doubt; see the notes after the results.", "values": {"plasma_frequency_eV": 5.68, "rms_fermi_velocity_1e5_m_per_s": 8.72, "resistivity_times_mean_free_path_1e-16_ohm_m2": 14.3, "lowest_plasma_frequency_eV": 4.54, "highest_plasma_frequency_eV": 6.18, "resistivity_times_mean_free_path_along_best_axis_1e-16_ohm_m2": 12.3, "resistivity_times_mean_free_path_along_worst_axis_1e-16_ohm_m2": 20.2}, "structure": {"cell": {"a": 23.771, "b": 4.503, "c": 4.556, "beta": 99.31}, "sites": [["In", "2a", 0, 0, 0], ["In", "4i", 0.2494, 0, 0.2686], ["Sn", "2d", 0, 0.5, 0.5], ["Bi", "4i", 0.1004, 0, 0.6103], ["Bi", "4i", 0.345, 0, 0.8873]], "relaxed_in": "r²SCAN+rVV10", "starting_structure": "a calculated one from the Alexandria database"}, "ground_state": {"method": "r²SCAN+rVV10", "program": "dft", "energy_above_hull_meV_per_atom": 119, "magnetic_order": "none"}, "notes_on_the_results": {"notes": ["The plasma frequency is 6.18 eV at 27° from the normal to the ab plane, 6.15 along b and 4.54 at 17° from [10−1], with a root mean square of 5.68. On their own k-mesh, these sums have 0.49 states per eV and atom at the Fermi level.", "The resistivity times λ is 12.3 × 10⁻¹⁶ Ω m² at 27° from the normal to the ab plane, 12.7 along b and 20.2 at 16° from [10−1], with a harmonic mean of 14.3.", "The remaining notes are on the crystal's structure and ground state.", "The crystal's relaxation moved far from the starting structure."]}, "run_times": {"this_property": ["r²SCAN+rVV10 single point with band energies, 17 runs (8 atoms, 200 k-points): from 6 s (bands at 84 k-points) to 95 s (bands at 2,383 k-points) on 16 vCPUs, summing to 14 min.", "BoltzTraP2, band interpolation and Boltzmann transport, 4 runs (8 atoms, 5 bands): from 8 s (84 irreducible k-points) to 17 s (1,662 irreducible k-points) on 4 vCPUs (Intel Xeon), summing to 46 s.", "BoltzTraP2, band interpolation and Boltzmann transport, 2 runs (8 atoms, 5 bands): 52 s (4,957 irreducible k-points) and 11 min (14,298 irreducible k-points) on 32 vCPUs.", "Together these used 10 vCPU-hours."]}}